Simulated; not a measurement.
{"what": "Modifying a surface, as before an etch: added HF, on fluorinated α-Al₂O₃(0001), with 15.3 bridging F per nm²", "coverage": "2 HF molecules in the cell, which is 1.5 per nm², or 2/7 for each (1×1) cell of the unreconstructed face", "series": "The coverage changes, through 1, 2, 4, 6 and 8 in the cell.", "method": "Plane-wave PAW DFT in our DFT code, with a smooth cutoff centred on 570 eV, a Γ-centred 2×2 mesh, a dipole correction, and Gaussian smearing of 0.02 eV, extrapolated to zero. Slabs and gases were relaxed in r²SCAN+rVV10. RPBE, rev-vdW-DF2 and HSE06 are single points on the r²SCAN+rVV10 structures and lattice, and of those only rev-vdW-DF2 has dispersion. The cell keeps the untreated lattice, so a modified layer can be strained. Energies have no zero-point, thermal or spin–orbit terms, and none is a barrier. Each slab's energy had a search for lower electronic states, spin-polarised ones included (a lighter one in HSE06). Each gas is the lowest of a few shapes, in each functional's own lowest spin, which needn't be the measured ground state.", "starting_surface": "Al₄₂F₄₂O₄₂, over 137.0 Å². The slab was cut from the bulk crystal, with 4 Al–O₃–Al layers, of which the lowest is held. Each outer Al and its three O were replaced by three F. Its back has the same ending, which is held too.", "search": "Basin hopping with short anneals, on the learned potentials PET-MAD-XS and PET-MAD-S (1.6), which have no spin, tried 3,708 structures, with the added atoms on the surface, in its bonds and beneath it. From the lowest, 400 more were tried on another learned potential. The lowest structures at a neighbouring coverage (after a further search) were also tried here, first on a learned potential. The surface's own atoms could move, but none was added or lost. A structure didn't count if a molecule had come off (but for a hydride that hydrogen bonds hold), if two like added atoms had bonded, if one lay among the held atoms, or if it stood over 6 Å above the starting top. DFT calculated 20 of them and relaxed 11, with PET-MAD-S choosing the optimiser's steps. The lowest in this cell needn't be the real surface's form, nor one that it can reach.", "known_errors": "This surface's values haven't been checked against measurements. On elemental metals, r²SCAN+rVV10 overbound 14 measured adatoms by a mean 12% of their bonds (0.41 eV), and RPBE erred by 5%. Against nine measured enthalpies of reactions among main-group gases, the bare electronic energies were off by a mean 2% (0.16 eV) in r²SCAN+rVV10, 8% in RPBE, 5% in rev-vdW-DF2 and 2% in HSE06. Against four of tungsten's fluorides, which also lack spin–orbit coupling, r²SCAN+rVV10 overbound by a mean 7% (0.9 eV). Removal energies haven't been checked against measurements, and aren't etch rates. They can jump by several eV between coverages, with how well the hole heals. Of about 1,600 whose remaining atoms another calculation also reached, a fifth were over 10% lower with the rest in its lowest known form. RPBE's removal energies can be far below the others'. In one test each on Si, TiN and HfO₂, relaxing the slabs in RPBE at its own volume raised them by 1, 5 and 19% (up to 0.65 eV), which closed under a fifth of that difference. A second search, twice as hard and from another seed, ended over 0.05 eV a cell above or below the first in 3 of 78 plain overlayers, and in 33 of 76 rebuilt layers. Those 33 differed by a median 3% of the mean reaction energy (0.04 eV), and four by over 10%. On the same structures and one k-point, VASP differed from our DFT code by a mean 0.7% in both 173 reaction energies (0.01 eV) and 100 removal energies (0.03 eV). Lower structures can still have been missed. A rebuilt layer's shift of levels depends on the structure that its search ended in, which all the methods share. In 76 such layers a second search moved it by a mean 22% (0.24 eV) in r²SCAN+rVV10, and by up to 2 eV, with a change of sign. It moved 78 plain overlayers' shifts by a mean 4%, and seven of those by 0.05 to 0.5 eV.", "lowest_structure_in_r²SCAN+rVV10": "Back bonds broken in the cell: 5. Added atoms that lie beneath a neighbour, other than H on N, O or a halogen: 1. Atoms other than H, N, O, S and halogens that lie over 1.2 Å from the starting places that they best match: 1 Al (up to 1.8 Å; 1 lifted by over 1.5 Å, and at most 1.8). Still whole: 0 of the 2 HF. Formed, and still on the surface: 1 H₂O (1 bonded to an atom of the surface).", "reaction_energies_eV (negative is downhill)": [{"reaction": "HF(g) → HF(surface, split or whole)", "mean_from_the_starting_surface": {"r²SCAN+rVV10": -0.56, "RPBE": -0.37, "rev-vdW-DF2": -0.5, "HSE06": -0.39}, "methods_on_its_sign": "they agree", "mean_from_1_to_2_in_the_cell": {"r²SCAN+rVV10": -0.95, "RPBE": -0.79, "rev-vdW-DF2": -0.89, "HSE06": -0.73}}], "taking_off_an_atom": {"about": "The energy to take one atom of the surface into the gas, alone or with ligands from within 5 Å. PET-MAD-S ranked up to 12 unlike atoms that have enough within that reach, mostly with only their own and the nearest others, and DFT relaxed what the easiest of those left behind. That had no further search, so each value is an upper bound on its reaction's energy in this cell. A lone atom was taken from a modified site. Bonds and moves are net changes, since a like atom can drop into the hole. Only these products were tried.", "from_this_surface": [{"leaves_as": "AlF₃(g)", "its_unpaired_electrons_in_r²SCAN+rVV10": 0, "energy_eV": {"r²SCAN+rVV10": 3.23, "RPBE": 1.79, "rev-vdW-DF2": 2.69, "HSE06": 2.55}, "methods_on_the_sign": "they agree", "bonds_cut": {"Al–F": 3, "Al–O": 1}, "net_bonds_gained_by_the_rest": {"Al–O": 1}, "its_ligands": "It had 3 of its 3 ligands already.", "atoms_tried": 1, "largest_move_of_the_rest_Å": 3.33}, {"leaves_as": "H₂O(g)", "its_unpaired_electrons_in_r²SCAN+rVV10": 0, "energy_eV": {"r²SCAN+rVV10": 0.98, "RPBE": 0.5, "rev-vdW-DF2": 0.86, "HSE06": 0.75}, "methods_on_the_sign": "they agree", "bonds_cut": {"Al–O": 1}, "its_ligands": "It had 2 of its 2 ligands already.", "atoms_tried": 1, "largest_move_of_the_rest_Å": 0.76}]}, "the_modified_layer": {"about": "All in r²SCAN+rVV10, as means over each group. For the surface's own atoms, two numbers are the values before and after the modification. Bonds are judged by distance. A back bond joins two of the starting surface's atoms, other than H and terminal groups, and counts as broken once it's 25% longer or another atom has gone into it. ICOHP (more negative for a stronger covalent bond, and not a bond energy) and the bond order ICOBI come from our DFT code's own, still provisional projection, and compare only between bonds of the same elements. Bader's charges are left out where their basins are in doubt. Löwdin's depend on the projection, and show only trends.", "added_atoms": [{"atoms": "1 F, bonded to 3 Al, with at least one of those over 0.6 Å above it", "height_over_those_Å": 0.34, "Bader_charge_e": -0.93, "Löwdin_charge_e": -0.41, "F–Al": {"length_Å": 1.948, "range_Å": [1.85, 2.1], "ICOHP_eV": -3.86, "ICOBI": 0.27}}, {"atoms": "1 F, bonded to 1 Al", "height_over_those_Å": 1.43, "Bader_charge_e": -0.87, "Löwdin_charge_e": -0.56, "F–Al": {"length_Å": 1.659, "ICOHP_eV": -7.5, "ICOBI": 0.62}}, {"atoms": "2 H, bonded to 1 O", "height_over_those_Å": 0.22, "Bader_charge_e": 0.65, "Löwdin_charge_e": 0.45, "H–O": {"length_Å": 0.966, "ICOHP_eV": -9.21, "ICOBI": 0.77}}], "lowest_and_highest_added_atom_over_the_starting_top_Å": [-2.11, 2.92], "mean_distance_to_the_nearest_like_added_atom_Å": {"F": 4.62, "H": 1.59}, "the_surface's_atoms": [{"atoms": "3 Al, bonded to 1 F of the added atoms", "rise_Å": 0.04, "Bader_charge_e": [2.6, 2.61], "change_of_Löwdin_charge_e": 0.03, "back_bonds_an_atom": {"before": 6.0, "kept": 5.0, "broken": 1.0}, "kept_back_bonds": {"to": "F, O", "length_Å": [1.9, 1.873], "ICOHP_eV": [-4.71, -5.05], "ICOBI": [0.386, 0.413]}}, {"atoms": "1 lifted Al, bonded to 1 F of the added atoms", "rise_Å": 1.79, "Bader_charge_e": [2.62, 2.64], "change_of_Löwdin_charge_e": 0.13, "back_bonds_an_atom": {"before": 6.0, "kept": 4.0, "broken": 2.0}, "kept_back_bonds": {"to": "F, O", "length_Å": [1.798, 1.811], "ICOHP_eV": [-5.36, -5.24], "ICOBI": [0.39, 0.4]}}, {"atoms": "1 lifted O, bonded to 2 H of the added atoms", "rise_Å": 4.13, "Bader_charge_e": [-1.73, -1.27], "change_of_Löwdin_charge_e": 0.19, "back_bonds_an_atom": {"before": 4.0, "kept": 1.0, "broken": 3.0}, "kept_back_bonds": {"to": "Al", "length_Å": [1.919, 1.951], "ICOHP_eV": [-4.21, -4.23], "ICOBI": [0.346, 0.364]}}], "broken_back_bonds_in_the_cell": 5}, "levels_eV": {"about": "The edges are the highest filled and lowest empty levels on the mesh, from the vacuum over the top face. The whole slab's are often states of its untreated back. They are a thin slab's, which may be surface states, and aren't the bulk's ionisation energy or electron affinity.", "edges": {"r²SCAN+rVV10": {"before": {"whole_slab": [-9.32, -1.61]}, "after": {"whole_slab": [-7.93, -1.2]}}, "HSE06": {"before": {"whole_slab": [-10.19, -1.5]}, "after": {"whole_slab": [-8.86, -1.21]}}}, "rise_of_the_vacuum_level_over_the_held_atoms'_potential": {"r²SCAN+rVV10": -0.71, "RPBE": -0.69, "rev-vdW-DF2": -0.69, "HSE06": -0.72}}, "other_structures": {"others_that_r²SCAN+rVV10_relaxed_to_within_0.01_to_0.2_eV_a_cell": 4, "some_with_other_sites_or_bonds (which needn't be the next lowest)": [{"r²SCAN+rVV10_energy_above_this_one_eV_a_cell": 0.53, "added_atoms": "2 F bonded to 1 H; 2 H bonded to 1 F. Broken bonds of the surface's own: 0."}]}, "structure": {"about": "Relaxed in r²SCAN+rVV10, in Cartesian Å, and without its 35 deepest atoms.", "cell": [[12.576, 0.0, 0.0], [-6.288, 10.891, 0.0], [0.0, 0.0, 26.0]], "added": ["H 6.39 9.30 11.23", "F 12.10 0.68 10.70", "H 6.90 8.48 9.97", "F 11.04 0.53 6.20"], "others": ["O 6.83 9.36 10.38", "Al 6.25 10.86 9.27", "F -4.82 10.63 8.43", "F -1.89 3.52 8.36", "F 5.19 9.81 8.35", "F -1.40 6.15 8.33", "F 8.68 5.93 8.33", "F 0.62 4.38 8.32", "F -0.32 9.05 8.32", "F 2.19 9.25 8.32", "F -2.84 8.20 8.32", "F 6.16 5.08 8.32", "F 1.70 6.63 8.32", "F 7.60 3.02 8.32", "F 7.07 0.41 8.32", "F 9.62 1.23 8.32", "F 6.72 7.73 8.32", "F 5.10 2.80 8.32", "F 3.11 4.58 8.31", "F 2.51 1.98 8.30", "F -2.36 10.83 8.30", "F 4.25 7.53 8.29", "F -0.47 1.41 8.28", "Al -0.89 4.69 7.48", "Al -1.84 9.38 7.48", "Al 2.72 7.80 7.48", "Al 8.09 1.56 7.47", "Al 3.58 3.10 7.47", "Al 7.17 6.23 7.45", "Al 10.81 2.10 7.24", "Al 0.88 9.85 7.17", "Al 6.28 3.63 7.17", "Al -2.70 6.75 7.17", "Al 1.81 5.19 7.16", "Al 2.55 0.52 7.13", "Al 5.42 8.41 7.10", "O 9.22 2.52 6.27", "O -0.63 3.22 6.27", "O -2.29 5.15 6.26", "O -1.53 7.90 6.25", "O 0.21 5.64 6.25", "O -0.70 10.31 6.25", "O -3.21 9.82 6.25", "O 1.30 8.27 6.25", "O 5.80 6.72 6.25", "O 7.46 4.77 6.25", "O 4.71 4.08 6.25", "O 2.98 6.36 6.25", "O 6.70 2.04 6.25", "O 3.80 8.78 6.24", "O 8.36 0.11 6.24", "O 3.85 1.68 6.24", "O 8.30 7.17 6.24", "O 2.20 3.62 6.23", "O 6.56 9.40 6.15", "O 1.13 1.00 6.15", "Al 8.99 4.14 5.43", "Al 5.36 1.04 5.43", "Al 4.50 5.71 5.43", "Al -0.01 7.27 5.43", "Al 0.90 2.59 5.42", "Al -4.50 8.80 5.42", "Al 3.52 10.34 5.35", "Al -6.19 10.87 5.01", "Al -0.90 4.67 4.88", "Al -1.81 9.34 4.88", "Al 8.06 1.56 4.88", "Al 2.69 7.76 4.88", "Al 3.59 3.11 4.88", "Al 7.19 6.22 4.87", "O 4.97 9.92 4.10", "O -0.23 1.62 4.09", "O 10.37 3.66 4.08", "O 7.87 3.19 4.07", "O -1.11 6.30 4.07", "O 4.22 7.16 4.07", "O -0.28 8.70 4.07", "O 8.71 5.58 4.07", "O 4.28 0.08 4.07", "O 5.12 2.48 4.07", "O 0.61 4.04 4.07", "O 5.88 5.22 4.07", "O -3.10 8.33 4.07", "O 3.38 4.75 4.07", "O 9.58 0.92 4.07", "O 1.38 6.78 4.07", "O 6.77 0.55 4.07", "O 2.47 9.40 4.06", "O -4.75 10.25 4.05", "O 6.98 7.83 4.04", "O 2.30 2.14 4.03"]}, "run_times": ["r²SCAN+rVV10 relaxation of the starting surface in our DFT code, with other functionals' single points (126 atoms): 353 s on 16 vCPUs (AMD EPYC).", "r²SCAN+rVV10 relaxations of a gas in our DFT code, with other functionals' single points, 3 runs (2 to 4 atoms): 85 to 1,851 s each on 8 vCPUs (AMD EPYC).", "relaxations with the treatment undone, on the learned potential PET-MAD-S (1.6): 26 s on 16 vCPUs (Intel Xeon 6975P-C).", "HSE06 single points in our DFT code, from r²SCAN+rVV10's states (126 atoms): 35 s on one H100.", "basin hopping on the learned potentials PET-MAD-XS and PET-MAD-S (1.6), 3 runs (130 atoms): 1,087 to 1,625 s each on 16 vCPUs (AMD EPYC, Intel Xeon).", "random changes to structures, with no calculation, 2 runs: 10 s each on 4 vCPUs (AMD EPYC).", "relaxations with a learned potential, and not DFT, 3 runs (130 atoms): 6 to 41 s each on one shared H100.", "r²SCAN+rVV10 relaxations of a coverage's candidates in our DFT code, with other functionals' single points (130 atoms): 1,672 s on 16 vCPUs (AMD EPYC).", "r²SCAN+rVV10 relaxations of the surfaces that products leave behind, in our DFT code, with other functionals' single points (127 atoms): 571 s on 16 vCPUs (AMD EPYC).", "HSE06 single points in our DFT code, from r²SCAN+rVV10's states (130 atoms): 92 s on one H200."]}